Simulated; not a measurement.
{"material": "amorphous Al₉₂Hf₈ oxide", "family": "amorphous high-κ oxides", "design": {"base": "Al", "second": "Hf", "second_percent": 8, "third": null, "third_percent": 0, "fourth": null, "fourth_percent": 0, "nitrogen": 0}, "nominal_atomic_percent": {"Al": 36.22, "Hf": 3.15, "O": 60.63}, "method": "One cell of this glass, which learned potentials quenched from the melt and DFT then relaxed. One cell's values scatter about the glass's. Springs kept the hot anions from pairing. So fast a quench leaves more disorder than a real glass has, and the composition may really crystallise or unmix. VASP then calculated the cells in r²SCAN+rVV10 at one k-point, without spin. A cell counts as relaxed if no force is over 0.15 eV/Å. A learned potential proposes how the ions follow a strain or a field, and directions in which it slides are pinned. That can leave one cell's modulus a fifth too high. The moduli are Voigt's averages, an upper bound. Neighbours are counted within 1.32 times the cation's usual distance to its three nearest anions, and their means are over the cations. The mean bond length averages each kind of bond's median. The formation energy is from the elements' crystals and molecules, whose runs had their own cutoff and k-meshes, with no correction. The electrons' responses are plain r²SCAN's. The spectrum is of independent electrons on a finer mesh, with the empty bands raised by HSE06's shift. Tauc's line is fitted where α is 30,000 to 200,000 per cm, and no gap is given where it ends well below the cells' lowest transitions. The index is at 633 nm, from ε∞ in a finite field, with that spectrum's dispersion.", "check_against_measurements": {"summary": "Against measurements on dense films and bulk glasses of oxides and oxynitrides, this method's mean error, and its root-mean-square error in a change, were: density 1% low and 5% (45 cases); Young's modulus 18% low and 21% (29 cases); index 1% high and 3% (34 cases); dielectric constant κ 3% low and 37% (76 cases); Tauc gap 13% low and 23% (31 cases, and 1 with no value). Over amorphous materials of all sorts, they were 1% high and 2% for 50 bond lengths, and 1% high and 13% for 53 coordination numbers. No formation energy or thermal conductivity was compared.", "properties": {"density": {"bar": "met", "least_change_taken_as_resolved": "12%"}, "Young's modulus": {"bar": "missed, with an error in a change of 21% (23% among films), against a bar of 11% and 64% for predicting no change", "least_change_taken_as_resolved": "26%"}, "refractive index": {"bar": "missed, with an error in a change of 4.1% among films, against a bar of 3.5% and 19% for predicting no change", "least_change_taken_as_resolved": "7%"}, "dielectric constant κ": {"bar": "missed, with an error in a change of 37% (45% among films), against a bar of 15% and 90% for predicting no change", "least_change_taken_as_resolved": "57%"}, "Tauc gap": {"bar": "missed, with an error in a change of 23%, against a bar of 9% and 39% for predicting no change", "least_change_taken_as_resolved": "26%"}, "mean bond length": {"bar": "missed, with an error in a change of 2.7% among films, against a bar of 2% and 22% for predicting no change", "least_change_taken_as_resolved": "4%"}, "mean coordination number": {"bar": "missed, with an error in a change of 13% (15% among films), against a bar of 10% and 69% for predicting no change", "least_change_taken_as_resolved": "17%"}}}, "atoms_in_the_cell": {"Al": 36, "Hf": 3, "O": 60}, "density_g_per_cm3": 3.892, "youngs_modulus_gpa": 161.624, "mean_coordination": 4.769, "mean_bond_length_angstrom": 1.839, "formation_energy_ev_per_atom": -3.255, "static_dielectric_constant": 10.507, "refractive_index": 1.732, "tauc_gap_ev": 5.834, "bulk_modulus_gpa": 132.881, "shear_modulus_gpa": 62.293, "electronic_dielectric_constant": 2.951, "hse06_gap_between_levels_at_gamma_ev": 5.505, "failures": [], "structure_from_the_learned_potential": {"cubic_cell_side_angstrom": 10.179, "positions_angstrom": {"Al": [[4.706, 8.917, 7.702], [0.976, 5.35, 0.564], [8.407, 3.36, 2.95], [0.023, 5.239, 6.801], [8.957, 8.393, 1.971], [6.864, 9.698, 10.068], [5.704, 4.868, 8.899], [2.777, 3.891, 8.721], [0.332, 5.858, 3.421], [3.707, 3.187, 3.348], [7.17, 4.548, 5.759], [2.893, 4.629, 6.093], [0.568, 7.764, 5.919], [2.946, 9.983, 5.355], [6.012, 8.021, 2.429], [6.036, 9.379, 5.109], [5.291, 6.542, 6.523], [8.262, 6.614, 0.112], [2.885, 7.244, 2.135], [0.172, 7.639, 9.038], [1.826, 0.209, 7.786], [6.241, 2.578, 0.984], [3.243, 6.721, 9.208], [4.832, 5.791, 3.951], [0.862, 3.078, 4.419], [4.966, 1.825, 9.072], [7.45, 1.321, 7.237], [7.939, 8.539, 7.367], [4.3, 2.122, 6.415], [6.471, 2.205, 4.427], [8.466, 3.978, 9.697], [4.05, 9.338, 0.188], [4.586, 0.561, 2.589], [9.907, 2.684, 7.454], [2.216, 2.205, 0.673], [8.02, 7.01, 4.706]], "Hf": [[9.593, 0.632, 9.611], [9.106, 0.339, 4.792], [1.473, 0.26, 2.618]], "O": [[5.091, 2.266, 2.263], [6.33, 8.055, 6.752], [5.992, 1.043, 0.089], [3.219, 0.363, 3.76], [5.814, 3.279, 9.575], [4.3, 4.7, 2.794], [3.951, 5.892, 5.493], [6.134, 5.162, 7.222], [2.85, 1.124, 6.508], [6.931, 8.335, 3.933], [7.318, 7.556, 1.35], [9.083, 6.911, 3.244], [0.354, 6.938, 7.4], [9.398, 4.301, 8.141], [9.237, 1.249, 6.631], [5.787, 0.52, 3.961], [4.426, 9.213, 5.895], [1.54, 6.543, 9.56], [0.537, 9.368, 8.699], [4.105, 7.23, 7.759], [3.529, 7.663, 0.513], [8.473, 2.236, 8.921], [3.34, 2.274, 9.442], [5.468, 1.226, 7.508], [0.697, 1.159, 0.877], [8.162, 1.736, 3.726], [3.999, 5.153, 9.334], [0.668, 1.326, 4.271], [3.869, 3.576, 7.235], [1.602, 5.941, 2.143], [8.365, 9.881, 0.812], [3.304, 9.702, 8.634], [6.326, 6.12, 4.907], [1.801, 4.804, 7.452], [8.996, 8.363, 5.76], [1.672, 3.838, 0.02], [7.778, 10.023, 8.427], [9.415, 5.177, 0.494], [7.869, 3.164, 1.263], [4.518, 7.259, 3.005], [9.796, 7.65, 0.617], [0.149, 3.562, 5.953], [10.0, 4.089, 3.3], [5.516, 8.884, 9.304], [5.346, 9.404, 1.629], [0.952, 6.304, 5.006], [2.457, 3.738, 4.646], [8.6, 5.644, 5.797], [1.937, 8.542, 2.723], [7.167, 5.327, 9.738], [4.754, 2.668, 4.822], [7.065, 2.773, 6.18], [8.475, 7.526, 8.725], [3.21, 0.423, 1.173], [7.077, 3.922, 3.96], [9.728, 9.547, 3.098], [1.53, 9.226, 6.09], [7.306, 0.07, 5.918], [2.325, 2.469, 2.428], [0.908, 1.675, 8.368]]}}, "structure_relaxed_by_dft": {"cubic_cell_side_angstrom": 10.172, "positions_angstrom": {"Al": [[4.707, 8.903, 7.701], [0.97, 5.346, 0.561], [8.402, 3.357, 2.942], [0.019, 5.239, 6.794], [8.956, 8.389, 1.967], [6.863, 9.689, 10.066], [5.692, 4.865, 8.898], [2.764, 3.883, 8.71], [0.334, 5.847, 3.418], [3.7, 3.196, 3.337], [7.168, 4.54, 5.754], [2.88, 4.636, 6.086], [0.571, 7.753, 5.911], [2.937, 9.968, 5.349], [6.013, 8.023, 2.433], [6.032, 9.37, 5.114], [5.293, 6.534, 6.517], [8.253, 6.613, 0.111], [2.887, 7.235, 2.143], [0.173, 7.638, 9.03], [1.831, 0.216, 7.788], [6.238, 2.573, 0.982], [3.241, 6.712, 9.208], [4.832, 5.793, 3.944], [0.862, 3.07, 4.418], [4.964, 1.821, 9.061], [7.45, 1.324, 7.234], [7.936, 8.541, 7.356], [4.293, 2.126, 6.398], [6.464, 2.208, 4.41], [8.451, 3.982, 9.683], [4.049, 9.329, 0.191], [4.583, 0.56, 2.594], [9.904, 2.686, 7.443], [2.211, 2.199, 0.668], [8.017, 7.001, 4.699]], "Hf": [[9.582, 0.638, 9.589], [9.095, 0.326, 4.79], [1.47, 0.265, 2.618]], "O": [[5.091, 2.265, 2.268], [6.322, 8.048, 6.755], [5.991, 1.039, 0.086], [3.217, 0.371, 3.76], [5.811, 3.275, 9.566], [4.288, 4.714, 2.777], [3.952, 5.889, 5.487], [6.127, 5.145, 7.216], [2.852, 1.117, 6.506], [6.935, 8.336, 3.937], [7.312, 7.551, 1.353], [9.081, 6.9, 3.239], [0.345, 6.937, 7.394], [9.385, 4.297, 8.132], [9.239, 1.24, 6.638], [5.783, 0.523, 3.973], [4.421, 9.205, 5.896], [1.537, 6.538, 9.551], [0.545, 9.366, 8.693], [4.106, 7.215, 7.758], [3.526, 7.654, 0.521], [8.452, 2.238, 8.908], [3.339, 2.272, 9.437], [5.464, 1.235, 7.493], [0.695, 1.15, 0.876], [8.153, 1.735, 3.721], [3.987, 5.141, 9.336], [0.669, 1.32, 4.279], [3.853, 3.575, 7.223], [1.597, 5.938, 2.139], [8.368, 9.869, 0.811], [3.303, 9.685, 8.631], [6.326, 6.118, 4.904], [1.789, 4.803, 7.445], [8.992, 8.351, 5.751], [1.663, 3.832, 0.018], [7.776, 10.019, 8.424], [9.402, 5.172, 0.493], [7.866, 3.16, 1.253], [4.518, 7.268, 3.013], [9.789, 7.642, 0.613], [0.147, 3.56, 5.945], [9.995, 4.08, 3.3], [5.517, 8.875, 9.301], [5.344, 9.402, 1.632], [0.956, 6.286, 5.008], [2.454, 3.738, 4.64], [8.596, 5.64, 5.792], [1.942, 8.534, 2.742], [7.151, 5.334, 9.732], [4.752, 2.685, 4.81], [7.072, 2.765, 6.161], [8.465, 7.524, 8.715], [3.206, 0.42, 1.174], [7.073, 3.928, 3.95], [9.72, 9.541, 3.094], [1.52, 9.22, 6.084], [7.308, 0.056, 5.928], [2.326, 2.463, 2.425], [0.912, 1.682, 8.366]]}}, "run_times": ["melt and quench on the learned potential PET-MAD-S 1.6 (with VASP's single points, to correct its pressure), 6 runs (99 to 102 atoms): 2,658 to 5,901 s each on 4 vCPUs (AMD EPYC, Intel Xeon).", "r²SCAN+rVV10 relaxation in VASP, 6 runs (99 to 102 atoms): 201 to 369 s each on 16 vCPUs (AMD EPYC, Intel Xeon).", "r²SCAN response to a field in VASP, 4 runs (99 atoms): 500 to 837 s each on 16 vCPUs (AMD EPYC, Intel Xeon).", "r²SCAN+rVV10 force constants in VASP, 4 runs (99 atoms): 430 to 597 s each on 16 vCPUs (AMD EPYC, Intel Xeon).", "r²SCAN+rVV10 elastic constants in VASP, 6 runs (99 to 102 atoms): 545 to 894 s each on 16 vCPUs (AMD EPYC, Intel Xeon).", "HSE06 levels in VASP, 4 runs (99 atoms): 108 to 145 s each on 16 vCPUs (AMD EPYC, Intel Xeon).", "r²SCAN optical spectrum in VASP, 4 runs (99 atoms): 275 to 478 s each on 16 vCPUs (AMD EPYC, Intel Xeon)."]}